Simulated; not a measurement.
{"formula": "SrBi2Ta2O9", "space_group": "Cmc2_1", "property": "band gap", "method": {"name": "HSE06, without phonons or spin–orbit coupling, but for the values that name the coupling", "program": "dft", "known_error": "In our tests on 25 oxides of early transition metals to which it gave 2 to 4 eV, HSE06 missed the measured gap, mostly an edge of absorption, by 0.4 eV on average, and was usually too wide."}, "notes": ["HSE06's band edges were sought on its k-mesh, at points where the ground state's bands lie at or near their edges, and where its own levels pointed to a narrower gap. So a place that symmetry doesn't fix is usually taken from those bands, and is only rough.", "The change that spin–orbit coupling makes to the gap is from HSE06 made self-consistent with it.", "Coordinates of k are in the reciprocal axes of the conventional cell.", "The remaining notes are on the crystal's structure and ground state.", "A crystal with this formula and space group has been made, but this one began from another, predicted structure, and needn't have the same arrangement of atoms."], "caution": "The crystal's structure or ground state is in some doubt; see the notes after the results.", "values": {"band_gap_eV": 3.58, "gap_type": "indirect", "valence_top_at": "Γ", "conduction_bottom_at": "near k = (0, 0.44, 0.36)", "least_direct_gap_eV": 3.63, "least_direct_gap_at": "near k = (0, 0.44, 0.36)", "band_gap_with_spin_orbit_eV": 3.3, "least_direct_gap_with_spin_orbit_eV": 3.34}, "measured": ["Measured: band gap 3.94 eV (photoconductivity)."], "structure": {"cell": {"a": 30, "b": 5.529, "c": 5.512}, "sites": [["Sr", "4a", 0, 0.2452, 0], ["Bi", "8b", 0.1978, 0.2712, 0.564], ["Ta", "8b", 0.0691, 0.2536, 0.5001], ["O", "4a", 0, 0.2089, 0.5018], ["O", "8b", 0.0556, 0.5009, 0.7503], ["O", "8b", 0.0685, -0.0011, 0.2522], ["O", "8b", 0.131, 0.324, 0.5017], ["O", "8b", 0.2154, 0.39, 0.2151]], "relaxed_in": "r²SCAN+rVV10", "starting_structure": "a calculated one from the Materials Project"}, "ground_state": {"method": "r²SCAN+rVV10", "program": "dft", "energy_above_hull_meV_per_atom": 120, "band_gap_eV": 2.67, "band_gap_with_spin_orbit_eV": 2.4, "magnetic_order": "none"}, "notes_on_the_results": {"notes": ["The remaining notes are on the crystal's structure and ground state.", "The crystal's relaxation moved far from the starting structure.", "The crystal lies 120 meV per atom above another structure of this formula, a measured one (COD 1525918) in space group Cmc2_1 too but with its atoms arranged differently."]}, "run_times": {"this_property": ["HSE06 single point with band energies, 2 runs (28 atoms): 53 s (9 k-points, bands at 3 k-points) and 95 s (20 k-points, bands at 6 k-points) on 16 vCPUs (AMD EPYC).", "HSE06+SOC single point with band energies (28 atoms, 9 k-points, bands at 3 k-points): 4.5 min on 32 vCPUs (AMD EPYC).", "Together these used 3.0 vCPU-hours."]}}